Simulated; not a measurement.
{"material": "amorphous SiO₂/largely crystalline HfO₂ with an oxide layer of 50% Li and 50% Ti", "family": "dipole layers between amorphous silica and largely crystalline hafnia", "design": {"dopant": "Li", "codopant": "Ti", "share": 50}, "added_cations_1e14_per_cm2": {"Li": 3.63, "Ti": 3.63}, "method": "Learned potentials made this structure. NEP89 quenched the two films, and PET-MAD relaxed them, and then, with every mass set to 25 u, melted the middle of the stack at 5000 K, held it at 3200 K for 4.5 ps, cooled it to 1400 K in 9 ps and then to 100 K, and relaxed it. r²SCAN at 500 eV (PAW, Γ point, dipole correction) then relaxed it for up to 12 steps, towards 0.12 eV/Å. Atoms tagged 0 stayed where the potentials put them, and those tagged 2 moved as one body. The undoped stacks' and crystalline oxides' values were calculated beforehand in the DFT code, with the same PAW files. A threshold shift is the vacuum step of a blank, which is the same stack with a layer of HfO₂, less this stack's.", "check_against_measurements": "This method missed its check: for six elements, differences between mean shifts were 0.32 V off, where 0.25 was allowed and predicting no change gives 0.44. That supports a large change's direction, and not its size. The other quantities are unchecked. No measured shift was compared for Li. Measured with Ti alone, in other stacks: about +0.25 V for 1 nm of its oxide (Maeng et al., Applied Physics Letters 96, 082905, 2010).", "limits": "There is no silicon channel, gate metal or fixed charge, and the layer was put at the interface by hand. The potentials have no explicit long-range electrostatics. PET-MAD's energies favour large dipoles more than r²SCAN's do, so it probably exaggerates differences between layers. The slab's free faces can set its gap. The melt's height is fixed by an assumed volume for each oxide, which the added thickness mostly repeats.", "note": "This is one small glass. Its step scatters from glass to glass by 0.6 to 1.2 V, depending on the layer, so only the mean of many is a prediction. A state's shares are as the DFT code divides it among the atoms, and another division would give other shares.", "zero_of_the_shifts": "The blank only adds HfO₂ to HfO₂, which should shift nothing, yet its vacuum step lies 0.26 ± 0.05 V from that of the stack with no layer, for an unknown cause. So the zero of these shifts is unsure by about that much, and those from the blank were mostly more negative than the measured ones.", "threshold_shift_of_all_cells_V": {"mean": -0.652, "standard_error": 0.075, "cells": 128, "mean_from_the_stack_with_no_layer": -0.387}, "r2SCAN": {"vacuum_step_hafnia_less_silica_eV": -0.732, "slab_gap_eV": 2.366, "highest_filled_state_shares": {"O": 0.94, "Si": 0.01, "Hf": 0.04, "Li": 0.01, "Ti": 0.0}, "lowest_empty_state_shares": {"O": 0.19, "Si": 0.01, "Hf": 0.0, "Li": 0.0, "Ti": 0.8}, "threshold_shift_V": -0.958, "largest_force_left_eV_per_angstrom": 0.085, "dopants": {"Li": {"effective_coordination_number": 3.41, "oxygen_bond_angstrom": 1.952, "share_of_its_oxygens_on_Si": 0.79, "share_of_its_oxygens_on_Hf": 0.43}, "Ti": {"effective_coordination_number": 4.11, "oxygen_bond_angstrom": 1.848, "share_of_its_oxygens_on_Si": 0.67, "share_of_its_oxygens_on_Hf": 0.27}}, "Si_O_Si_bridges": 40, "oxygens_on_one_Si": 16, "O_O_bonds": 0}, "structure_from_the_learned_potentials": {"cell_angstrom": [10.5, 10.5, 28.0], "elements": "O O O O O O O O O Si O O Si Si O Si Si Si O O O O O O O Si O O O O O Si O O O O O O O O O O Si Si Si O Si O O O Si O O O Si Si O O Si Si Si O Si O Si Si O O Si O Si Si O Hf O O O O O O O Hf Hf O O O Hf Hf O Hf O O O Hf Hf O Hf O O O Hf O O O O O O Hf O O O O Hf O O Hf O Hf Hf O O O O Hf O Hf O O O O O Hf O Hf Hf O Hf Hf O Hf O Hf O O O Li Ti O O O O O Li O O Ti Ti O O Li Ti Li", "tags": "100100010010101110101101110110001101111000110010000000101110111110110000222121121221112121122211111112121211212221111122122112111222221221222122111111111111111111", "positions_angstrom": [[2.56, 1.612, 10.775], [7.977, 2.748, 6.883], [0.426, 9.484, 7.465], [3.108, 0.706, 13.242], [2.584, 2.646, 5.756], [4.185, 0.449, 6.217], [9.515, 9.741, 5.279], [1.537, 5.703, 9.851], [2.039, 4.202, 7.782], [7.746, 1.691, 8.079], [9.021, 0.892, 11.565], [6.371, 1.012, 7.622], [2.165, 0.731, 9.449], [0.568, 9.525, 5.839], [5.701, 4.206, 14.038], [5.256, 4.903, 9.643], [1.851, 6.432, 11.261], [9.56, 9.828, 8.253], [5.28, 0.682, 10.124], [1.297, 8.131, 5.342], [8.624, 5.926, 10.285], [3.085, 9.886, 9.585], [8.597, 4.931, 5.642], [9.853, 8.35, 14.889], [7.342, 2.208, 9.581], [1.94, 1.13, 12.23], [0.085, 3.268, 6.254], [8.966, 6.717, 12.805], [5.453, 5.965, 10.865], [8.351, 9.051, 7.498], [9.152, 0.88, 8.083], [5.559, 10.349, 6.875], [1.114, 2.393, 12.896], [0.622, 7.3, 11.798], [2.138, 6.81, 7.517], [0.558, 0.682, 9.62], [9.553, 9.336, 9.874], [6.163, 2.244, 12.039], [2.152, 5.238, 12.36], [9.245, 4.48, 8.226], [2.243, 1.184, 7.908], [7.773, 6.522, 7.593], [8.786, 5.398, 11.912], [4.739, 7.334, 11.392], [9.147, 3.828, 6.717], [1.614, 5.299, 5.459], [6.725, 3.412, 13.075], [8.038, 7.598, 5.256], [1.598, 0.23, 5.506], [6.657, 4.666, 8.852], [1.607, 3.85, 6.264], [4.051, 5.562, 8.775], [10.165, 6.702, 6.622], [6.602, 9.758, 5.735], [5.931, 2.127, 10.418], [1.216, 6.734, 6.182], [0.889, 10.382, 11.966], [4.872, 7.533, 12.971], [4.709, 9.75, 9.606], [2.69, 1.112, 6.338], [4.425, 4.4, 15.063], [3.169, 7.297, 11.019], [8.641, 9.281, 15.483], [5.306, 8.628, 10.6], [10.171, 0.092, 10.864], [8.066, 5.465, 8.773], [4.925, 3.373, 10.081], [8.045, 10.374, 14.452], [8.619, 6.443, 6.22], [5.19, 9.317, 8.107], [2.451, 5.576, 8.53], [8.099, 9.102, 5.886], [5.516, 3.857, 20.927], [4.046, 7.358, 22.314], [2.751, 2.111, 22.689], [4.128, 5.605, 18.796], [5.193, 9.108, 22.74], [7.354, 5.467, 18.908], [9.349, 9.08, 18.914], [8.046, 3.859, 20.737], [4.462, 0.398, 17.234], [6.633, 5.608, 21.218], [1.382, 2.111, 21.214], [1.677, 2.224, 19.075], [6.998, 0.516, 16.998], [5.938, 7.282, 17.71], [1.383, 9.11, 21.212], [0.65, 5.659, 17.079], [10.444, 2.108, 22.741], [2.983, 0.392, 18.596], [9.922, 4.201, 17.653], [2.752, 9.112, 22.687], [2.75, 5.614, 22.688], [4.046, 0.358, 22.317], [0.695, 2.256, 17.172], [1.807, 7.429, 17.059], [3.061, 3.946, 18.633], [6.824, 9.236, 19.052], [5.255, 1.776, 15.203], [3.176, 3.58, 14.341], [5.631, 9.186, 17.142], [2.796, 7.36, 20.73], [1.626, 8.944, 19.17], [5.191, 5.607, 22.739], [1.263, 0.211, 17.518], [8.001, 5.61, 22.693], [6.89, 2.088, 19.091], [5.57, 2.101, 17.274], [0.266, 3.86, 20.928], [9.671, 7.005, 17.491], [0.267, 7.36, 20.926], [10.445, 9.109, 22.74], [9.297, 7.359, 22.32], [7.577, 8.453, 16.374], [9.451, 1.844, 18.371], [8.26, 3.64, 18.564], [7.881, 2.57, 13.832], [0.351, 8.9, 17.602], [4.045, 3.857, 22.318], [8.046, 0.359, 20.735], [0.541, 5.526, 14.722], [8.002, 2.111, 22.694], [8.048, 7.358, 20.735], [8.261, 1.662, 15.572], [1.54, 5.648, 19.023], [6.634, 2.11, 21.219], [4.175, 2.281, 18.761], [4.08, 9.027, 18.627], [7.395, 3.136, 16.767], [2.796, 0.36, 20.731], [5.518, 0.36, 20.927], [9.299, 0.358, 22.318], [0.268, 0.359, 20.923], [1.381, 5.611, 21.214], [3.092, 7.312, 18.69], [5.193, 2.108, 22.744], [6.634, 9.109, 21.217], [8.257, 0.258, 18.634], [5.52, 7.358, 20.926], [9.296, 3.859, 22.321], [8.002, 9.112, 22.692], [7.842, 7.436, 18.435], [2.794, 3.86, 20.733], [10.443, 5.61, 22.742], [10.056, 4.401, 12.31], [7.607, 0.645, 12.745], [3.757, 7.588, 14.436], [9.42, 10.24, 16.596], [4.486, 8.736, 15.554], [4.709, 3.954, 16.637], [4.003, 5.948, 15.178], [10.079, 2.284, 15.518], [9.484, 7.659, 10.872], [7.46, 4.504, 12.13], [1.88, 4.006, 16.988], [3.522, 1.713, 14.748], [0.234, 7.201, 13.756], [2.405, 1.688, 16.065], [1.95, 7.779, 14.043], [5.616, 5.514, 17.681], [1.142, 4.202, 13.384], [9.568, 2.431, 12.539]]}, "structure_after_r2SCAN": {"cell_angstrom": [10.5, 10.5, 28.0], "elements": "O O O O O O O O O Si O O Si Si O Si Si Si O O O O O O O Si O O O O O Si O O O O O O O O O O Si Si Si O Si O O O Si O O O Si Si O O Si Si Si O Si O Si Si O O Si O Si Si O Hf O O O O O O O Hf Hf O O O Hf Hf O Hf O O O Hf Hf O Hf O O O Hf O O O O O O Hf O O O O Hf O O Hf O Hf Hf O O O O Hf O Hf O O O O O Hf O Hf Hf O Hf Hf O Hf O Hf O O O Li Ti O O O O O Li O O Ti Ti O O Li Ti Li", "tags": "100100010010101110101101110110001101111000110010000000101110111110110000222121121221112121122211111112121211212221111122122112111222221221222122111111111111111111", "positions_angstrom": [[2.508, 1.523, 10.747], [7.977, 2.748, 6.883], [0.426, 9.484, 7.465], [3.08, 0.481, 13.137], [2.584, 2.646, 5.756], [4.185, 0.449, 6.217], [9.515, 9.741, 5.279], [1.518, 5.67, 9.828], [2.039, 4.202, 7.782], [7.746, 1.691, 8.079], [8.992, 0.836, 11.503], [6.371, 1.012, 7.622], [2.136, 0.656, 9.417], [0.568, 9.525, 5.839], [5.697, 4.083, 13.983], [5.248, 4.875, 9.624], [1.835, 6.368, 11.248], [9.56, 9.828, 8.253], [5.23, 0.65, 10.083], [1.297, 8.131, 5.342], [8.614, 5.892, 10.286], [3.052, 9.81, 9.541], [8.597, 4.931, 5.642], [9.89, 8.192, 14.836], [7.318, 2.194, 9.575], [1.902, 0.978, 12.182], [0.085, 3.268, 6.254], [8.946, 6.57, 12.813], [5.448, 5.912, 10.858], [8.351, 9.051, 7.498], [9.152, 0.88, 8.083], [5.559, 10.349, 6.875], [1.098, 2.24, 12.86], [0.566, 7.206, 11.737], [2.138, 6.81, 7.517], [0.531, 0.572, 9.576], [9.505, 9.27, 9.848], [6.085, 2.179, 11.985], [2.159, 5.151, 12.309], [9.245, 4.48, 8.226], [2.243, 1.184, 7.908], [7.773, 6.522, 7.593], [8.79, 5.277, 11.878], [4.725, 7.277, 11.373], [9.147, 3.828, 6.717], [1.614, 5.299, 5.459], [6.718, 3.294, 13.021], [8.038, 7.598, 5.256], [1.598, 0.23, 5.506], [6.657, 4.666, 8.852], [1.607, 3.85, 6.264], [4.051, 5.562, 8.775], [10.165, 6.702, 6.622], [6.602, 9.758, 5.735], [5.885, 2.092, 10.369], [1.216, 6.734, 6.182], [0.84, 10.247, 11.917], [4.906, 7.424, 12.949], [4.676, 9.709, 9.596], [2.69, 1.112, 6.338], [4.387, 4.215, 14.965], [3.147, 7.25, 11.031], [8.591, 9.086, 15.304], [5.27, 8.583, 10.584], [10.134, 0.009, 10.829], [8.066, 5.465, 8.773], [4.891, 3.336, 10.008], [8.025, 10.17, 14.256], [8.619, 6.443, 6.22], [5.19, 9.317, 8.107], [2.451, 5.576, 8.53], [8.099, 9.102, 5.886], [5.463, 3.582, 20.716], [3.993, 7.083, 22.104], [2.697, 1.836, 22.479], [4.074, 5.364, 18.612], [5.14, 8.832, 22.529], [7.3, 5.199, 18.71], [9.302, 8.809, 18.694], [7.992, 3.584, 20.526], [4.453, 0.153, 17.082], [6.579, 5.332, 21.007], [1.329, 1.836, 21.004], [1.623, 1.954, 18.866], [6.948, 0.275, 16.808], [5.912, 7.018, 17.488], [1.33, 8.834, 21.002], [0.593, 5.405, 16.911], [10.391, 1.832, 22.53], [2.928, 0.137, 18.38], [9.887, 3.928, 17.482], [2.698, 8.837, 22.476], [2.696, 5.338, 22.478], [3.993, 0.082, 22.106], [0.664, 2.014, 16.984], [1.742, 7.168, 16.85], [3.023, 3.698, 18.434], [6.776, 8.973, 18.846], [5.231, 1.571, 15.035], [3.162, 3.396, 14.206], [5.607, 8.943, 16.984], [2.743, 7.084, 20.519], [1.558, 8.675, 18.95], [5.138, 5.332, 22.529], [1.216, -0.059, 17.284], [7.947, 5.335, 22.483], [6.846, 1.82, 18.891], [5.528, 1.855, 17.134], [0.213, 3.585, 20.717], [9.596, 6.722, 17.289], [0.214, 7.085, 20.716], [10.391, 8.834, 22.529], [9.244, 7.084, 22.109], [7.527, 8.23, 16.156], [9.387, 1.583, 18.137], [8.221, 3.382, 18.376], [7.856, 2.401, 13.733], [0.292, 8.648, 17.372], [3.992, 3.582, 22.107], [7.993, 0.084, 20.525], [0.523, 5.329, 14.611], [7.949, 1.836, 22.484], [7.994, 7.083, 20.525], [8.255, 1.438, 15.45], [1.49, 5.39, 18.825], [6.58, 1.834, 21.009], [4.126, 2.03, 18.602], [4.025, 8.76, 18.428], [7.347, 2.907, 16.591], [2.743, 0.084, 20.52], [5.465, 0.084, 20.717], [9.246, 0.083, 22.108], [0.214, 0.084, 20.713], [1.328, 5.336, 21.003], [3.023, 7.06, 18.488], [5.14, 1.833, 22.534], [6.581, 8.834, 21.006], [8.215, -0.008, 18.439], [5.467, 7.083, 20.716], [9.243, 3.583, 22.111], [7.948, 8.836, 22.482], [7.8, 7.161, 18.233], [2.74, 3.584, 20.523], [10.39, 5.334, 22.532], [10.074, 4.283, 12.213], [7.549, 0.551, 12.642], [3.714, 7.394, 14.346], [9.334, 10.052, 16.43], [4.368, 8.563, 15.45], [4.66, 3.717, 16.514], [3.944, 5.752, 15.099], [10.075, 2.052, 15.315], [9.422, 7.602, 10.865], [7.466, 4.382, 12.078], [1.833, 3.771, 16.787], [3.509, 1.522, 14.614], [0.217, 7.031, 13.679], [2.464, 1.48, 16.001], [1.932, 7.597, 13.907], [5.59, 5.261, 17.55], [1.158, 4.057, 13.299], [9.547, 2.312, 12.548]]}, "run_times": ["melt and quench of 2 cells with the learned potential PET-MAD, 64 runs (162 atoms): 2,114 to 5,623 s each on 4 vCPUs (AMD EPYC, Intel Xeon).", "r²SCAN relaxation, 128 runs (162 atoms): 72 to 1,006 s each on 16 vCPUs (AMD EPYC, Intel Xeon).", "HSE06 single point, 4 runs (162 atoms): 407 to 1,090 s each on 16 vCPUs (AMD EPYC, Intel Xeon)."]}